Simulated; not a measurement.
{"formula": "BaCaMg2In4", "space_group": "R-3m", "property": "plasma frequency and Fermi velocity", "method": {"name": "r²SCAN", "program": "The DFT code and BoltzTraP2 26.3.1", "known_error": "In our tests on 28 metals, its plasma frequencies missed the measured ones by 13% in the median and were mostly too high, most of all in the magnets Fe and FeSn, at 1.7 and 2.6 times the measured."}, "notes": ["BoltzTraP2 interpolated the bands from 713 irreducible k-points. The sums over the Fermi surface are at 300 K, without spin–orbit coupling. The plasma frequency is Drude's, unscreened. All electrons are taken to have one mean free path λ, which isn't calculated. Correlations that make electrons heavier are left out."], "structure": {"cell": {"a": 4.993, "c": 32.792}, "sites": [["Ba", "3a", 0, 0, 0], ["Ca", "3b", 0, 0, 0.5], ["Mg", "6c", 0, 0, 0.2316], ["In", "6c", 0, 0, 0.1206], ["In", "6c", 0, 0, 0.4009]], "relaxed_in": "r²SCAN", "starting_structure": "a calculated one from the Alexandria database"}, "values": {"plasma_frequency_eV": 3.39, "rms_fermi_velocity_1e5_m_per_s": 6.97, "resistivity_times_mean_free_path_1e-16_ohm_m2": 31.6, "lowest_plasma_frequency_eV": 2.93, "highest_plasma_frequency_eV": 3.6, "resistivity_times_mean_free_path_along_best_axis_1e-16_ohm_m2": 29.1, "resistivity_times_mean_free_path_along_worst_axis_1e-16_ohm_m2": 37.9}, "ground_state": {"method": "r²SCAN", "program": "dft", "energy_above_hull_meV_per_atom": 83, "magnetic_order": "none"}, "notes_on_the_results": {"notes": ["The plasma frequency is 3.60 eV in the ab plane and 2.93 along c, with a root mean square of 3.39. On their own k-mesh, these sums have 0.27 states per eV and atom at the Fermi level.", "The resistivity times λ is 29.1 × 10⁻¹⁶ Ω m² in the ab plane and 37.9 along c, with a harmonic mean of 31.6."]}, "run_times": {"this_property": ["r²SCAN single point with band energies (8 atoms, 242 k-points, bands at 48 k-points): 20 s on 4 vCPUs (AMD EPYC).", "r²SCAN single point with band energies, 6 runs (8 atoms, 242 k-points): from 10 s (bands at 104 k-points) to 38 s (bands at 320 k-points) on 16 vCPUs (AMD EPYC), summing to 2.0 min.", "BoltzTraP2, band interpolation and Boltzmann transport, 4 runs (8 atoms, 6 bands): from 5 s (48 irreducible k-points) to 8 s (713 irreducible k-points) on 4 vCPUs (AMD EPYC), summing to 27 s.", "Together these used 36 vCPU-minutes."]}}